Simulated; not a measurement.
{"formula": "C6H8N10O10", "space_group": "P-1", "property": "effective masses", "method": {"name": "r²SCAN+rVV10 without spin–orbit coupling or phonons, as the bare bands' conductivity masses, averaged over each edge's carriers at 300 K", "program": "The DFT code and BoltzTraP2 26.3.1"}, "notes": ["A carrier's mass is the harmonic mean over directions.", "The distance to the next band is the least at one k-point, among the states within 0.1 eV of the edge.", "A density-of-states mass gives the effective density of states at 300 K, and can lie under the conductivity mass where a band isn't parabolic.", "Coordinates of k are in the reciprocal axes of the conventional cell.", "The remaining notes are on the crystal's structure and ground state.", "In a crystal of molecules, the gap in r²SCAN+rVV10 was typically 35 to 45% narrower than by G₀W₀ in our tests."], "structure": {"cell": {"a": 6.609, "b": 6.692, "c": 8.065, "alpha": 79.37, "beta": 76.99, "gamma": 72.37}, "sites": [["C", "2i", 0.0565, 0.0533, 0.4279], ["C", "2i", 0.27, 0.2307, 0.2915], ["C", "2i", 0.4275, 0.3494, 0.2621], ["H", "2i", 0.0309, 0.6766, 0.0827], ["H", "2i", 0.0536, 0.329, 0.7046], ["H", "2i", 0.1683, 0.1237, 0.8392], ["H", "2i", 0.2132, 0.359, 0.8277], ["O", "2i", 0.1868, 0.5662, 0.4374], ["O", "2i", 0.2125, 0.1305, 0.4511], ["O", "2i", 0.2839, 0.5691, 0.926], ["O", "2i", 0.3561, 0.8637, 0.9292], ["O", "2i", 0.4898, 0.6444, 0.3297], ["N", "2i", 0.0229, 0.0931, 0.2714], ["N", "2i", 0.1011, 0.284, 0.8213], ["N", "2i", 0.1613, 0.2106, 0.1829], ["N", "2i", 0.3706, 0.5297, 0.3438], ["N", "2i", 0.3959, 0.6956, 0.8682]], "relaxed_in": "r²SCAN+rVV10", "starting_structure": "a measured one from the Crystallography Open Database"}, "values": {"electron_mass_mₑ": 7.6, "electron_masses_by_direction_mₑ": {"at 6° from the normal to the ab plane": 4.5, "at 17° from the normal to the bc plane": 8.9, "at 5° from b": 17}, "electron_density_of_states_mass_mₑ": 5.8, "effective_density_of_conduction_states_at_300_K_per_cm3": 3.5e+20, "conduction_bottom_at": "Γ", "distance_to_the_next_conduction_band_eV": 0.1, "hole_mass_mₑ": 3.3, "hole_masses_by_direction_mₑ": {"at 7° from [11−1]": 1.3, "at 17° from [011]": 8.9, "at 5° from [1−10]": 29}, "hole_density_of_states_mass_mₑ": 8.9, "effective_density_of_valence_states_at_300_K_per_cm3": 6.6e+20, "valence_top_at": "zone-boundary point k = (0.5, 0.5, 0)", "distance_to_the_next_valence_band_eV": 0.2}, "ground_state": {"method": "r²SCAN+rVV10", "program": "dft", "energy_above_hull_meV_per_atom": 554, "magnetic_order": "none"}, "notes_on_the_results": {"notes": ["The valence band comes within 0.02 eV of its top at Γ too."], "on_the_method": {"known_error": "We have no test on crystals of molecules or on bands as narrow as its electrons' and holes', whose masses depend strongly on the functional, and whose real carriers often hop as small polarons."}}, "run_times": {"this_property": ["r²SCAN+rVV10 single point with band energies, 5 runs (34 atoms, 32 k-points): from 10 s (bands at 85 k-points) to 24 s (bands at 320 k-points) on 16 vCPUs (AMD EPYC), summing to 83 s.", "BoltzTraP2, band interpolation and Boltzmann transport (34 atoms, 4 bands, 606 irreducible k-points): 7 s on 4 vCPUs (Intel Xeon).", "Together these used 23 vCPU-minutes."]}}